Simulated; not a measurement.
{"formula": "ZnSe", "space_group": "F-43m", "property": "a dopant's or impurity's charge states, levels and formation energy", "of": {"defect": "F on Se's site"}, "series": ["Guests on Se's site in ZnSe (F-43m)", "F on Se's site in different crystals"], "results": {"r²SCAN": {"method": {"name": "r²SCAN supercell at one k-point, searched from several starting structures in PBEsol, corrected for its size, and set against HSE06's band edges, with the energies of the states that are stable or nearly so from a larger supercell of 128 atoms", "program": "VASP 6.6.1 for the supercells and the alignment of the band edges, and our DFT code for the host's permittivities, gap in HSE06 and competing phases, with our own scripts for the search, the relaxations and the size correction", "known_error": "As it's run here, 16 levels of single donors were 0.12 eV from measured ones on average, or 39% of their mean depth. It gave no value for 4 more, which may be the harder ones. The tests of the method as it's run here weren't blind: the calculation, and our rules for which values count, were refined after results on those cases had been seen, though nothing was fitted to them. With earlier builds and no larger supercell, a blind test missed our pass mark on 20 donors, whose depths were 0.15 eV from measured ones on average (75% of the mean depth). Formation energies were checked only for 8 interstitial 3d metals in Si, and were 0.43 eV (16%) from measured ones on average, and mostly too low.", "formation_energies": "They are VASP's, all raised by 0.02 eV, which is our DFT code's difference from it on single points at a charge of +1, each with its own elements. That is because VASP's PAW files here are lighter."}, "values": {"host_band_gap_in_HSE06_eV": 2.42, "stable_charges": [1, -1], "transition_levels": [{"charges": "+1/-1", "above_valence_band_eV": 1.98, "below_conduction_band_eV": 0.44}], "formation_energy_with_fermi_level_at_valence_band_top_eV": {"+1": -0.12, "-1": 3.83}, "formation_energy_with_fermi_level_in_mid_gap_eV": 1.09, "growth_for_these_energies": {"favours_the_defect": "most", "chemical_potentials_from_elements_at_0_K_eV": {"F": -3.9, "Se": -1.7}, "in_equilibrium_with": ["elemental Zn", "solid ZnF₂ from the Materials Project"]}}, "bader_charges": {"method": "Bader's partition of r²SCAN's density in our DFT code, on VASP's structures and spins, in units of e. They are usually much smaller than formal charges.", "by_the_cell's_charge": {"+1": {"guest": -0.79, "atom_that_it_replaces": -0.84, "nearest_neighbours": [{"element": "Zn", "count": 2, "mean_charge": 1.01, "in_the_perfect_crystal": 0.84}]}, "−1": {"guest": -0.82, "atom_that_it_replaces": -0.84, "nearest_neighbours": [{"element": "Zn", "count": 2, "mean_charge": 0.98, "in_the_perfect_crystal": 0.84}]}}}, "second_code": {"method": "Our DFT code repeated the stable states in r²SCAN as single points on VASP's structures and spins, with its own PAW files and its own energies of the elements. It then searched each for a lower electronic state, with the spin free and the atoms held. The structures, the band edges, any change in a larger supercell and any hydrogen-like estimate are taken from the first calculation, so those aren't checked.", "levels_above_valence_band": {"(+1/−1)": {"VASP_eV": 1.98, "dft_eV": 1.98, "difference_as_percent_of_the_gap": 0.0}}, "formation_energy_from_the_elements_in_mid_gap": {"VASP_eV": -1.13, "dft_eV": -1.11, "difference_as_percent": 1.5}, "search_by_charge": {"+1": "It found no state more than 0.05 eV lower.", "−1": "It found no state more than 0.05 eV lower."}}, "g0w0": {"method": "Our DFT code ran G₀W₀ from r²SCAN, without spin–orbit coupling, on the host's own cell, with a k-mesh of 4×4×4, and on the defect's closed shells, with the supercell's 54 sites and one k-point. A closed shell's quasiparticle gives the level with the atoms held, and our own code corrects that for the cell's size, taking its charge as a point. VASP's energy of the relaxation that follows is added where an electron leaves, and subtracted where one arrives. A level that takes several electrons at once is the mean of its steps. These levels weren't converged in the cell's size or checked against measurements, and a d or f level can depend strongly on the functional from which G₀W₀ starts.", "host's_gap_eV": 2.77, "levels": {"(+1/−1)": {"r²SCAN's_level_as_percent_of_HSE06's_gap": 82, "G₀W₀'s_level_above_its_valence_band_eV": 2.29, "as_percent_of_its_gap": 83, "steps": [{"from_charge": 1, "to_charge": 0, "G₀W₀'s_level_with_the_atoms_held_eV": 3.32, "r²SCAN's_relaxation_energy_eV": 0.54, "change_in_a_larger_supercell_eV": 0.01}, {"from_charge": -1, "to_charge": 0, "G₀W₀'s_level_with_the_atoms_held_eV": 1.19, "r²SCAN's_relaxation_energy_eV": 0.65, "change_in_a_larger_supercell_eV": -0.04}]}}}}, "HSE06": {"method": {"name": "HSE06 supercell at one k-point, with the atoms relaxed from where r²SCAN left them after a search in PBEsol, and corrected for its size, with r²SCAN's changes of energy in a larger supercell of 128 atoms", "program": "Our DFT code, after the semilocal runs in VASP 6.6.1, with our own scripts for the search, the relaxations and the size correction", "known_error": "As it's run here, 19 levels of single donors were 0.10 eV from measured ones on average, or 32% of their mean depth. It gave no value for 1 more, which may be the harder ones. The tests of the method as it's run here weren't blind: the calculation, and our rules for which values count, were refined after results on those cases had been seen, though nothing was fitted to them. With an earlier build of VASP, no larger supercell and the atoms held, a blind test missed our pass mark on 20 donors, whose depths were 0.13 eV from measured ones on average (59% of the mean depth)."}, "values": {"host_band_gap_eV": 2.42, "stable_charges": [1, -1], "transition_levels": [{"charges": "+1/-1", "above_valence_band_eV": 2.09, "below_conduction_band_eV": 0.33}]}}, "DD-RSH-CAM": {"method": {"name": "DD-RSH-CAM supercell at one k-point, with the atoms relaxed from where r²SCAN left them after a search in PBEsol, and corrected for its size, with r²SCAN's changes of energy in a larger supercell of 128 atoms", "program": "Our DFT code, after the semilocal runs in VASP 6.6.1, with our own scripts for the search, the relaxations and the size correction", "known_error": "As it's run here, 20 levels of single donors were 0.15 eV from measured ones on average, or 50% of their mean depth, and mostly too deep. The tests of the method as it's run here weren't blind: the calculation, and our rules for which values count, were refined after results on those cases had been seen, though nothing was fitted to them. With an earlier build of VASP, no larger supercell and the atoms held, a blind test missed our pass mark on 17 donors, whose depths were 0.19 eV from measured ones on average (79% of the mean depth)."}, "values": {"host_band_gap_eV": 3.08, "stable_charges": [1, -1], "transition_levels": [{"charges": "+1/-1", "above_valence_band_eV": 2.39, "below_conduction_band_eV": 0.69}]}}}, "formation_energy_from_the_elements_in_mid_gap": {"about": "The guest comes from its element at 0 K, and any atom that it replaces returns to its own, so no compound limits their chemical potentials. The Fermi level is in the middle of HSE06's gap, and each method has its own lowest charge there. The elements have r²SCAN's structures and magnetic orders in each method, but for weak moments and moves worth under 0.05 eV, and any change that r²SCAN found in a larger supercell is added in each. Unless it's noted otherwise, the r²SCAN and rev-vdW-DF2 values are VASP's, shifted by our DFT code's difference from it on single points in r²SCAN. The HSE06 value comes from the same code and supercells as its levels, with no dispersion forces. The rev-vdW-DF2 value comes from single points in VASP on r²SCAN's structures and spins, at each charge within 0.5 eV of the lowest in r²SCAN. HSE06's and rev-vdW-DF2's formation energies haven't been checked against measurements.", "r²SCAN": {"program": "VASP, shifted towards our DFT code", "charge": 1, "energy_eV": -1.11}, "HSE06": {"program": "our DFT code", "charge": 1, "energy_eV": -1.15, "by_charge_with_fermi_level_at_valence_band_top_eV": {"+1": -2.36, "−1": 1.81}}, "rev-vdW-DF2": {"program": "VASP, shifted towards our DFT code", "charge": 1, "energy_eV": -1.16}, "agreement": {"on_the_sign": "they agree", "spread_eV": 0.05, "spread_as_percent_of_the_mean_size": 4}}, "explaining_quantities": {"about": "These are for the first supercell, and the charges that came out stable, except those whose energy is only an estimate. Each functional relaxes from the last one's structure, and stops once it's predicted to gain under 8 meV more (16 in r²SCAN, after its first step), so distances may be a few hundredths of an Å off its own minimum, or still the last one's. One k-point can split bonds that should be equal, by as much as 6% for a soft centre in a narrow gap, and so a splitting of that size doesn't show a real distortion. A guest's move off its site may be false too. Orbitals are Kohn–Sham ones at the supercell's one k-point, which misses the band edges, and count from that functional's own valence-band top with no correction for the cell's charge, so they aren't transition levels. The nearest atoms needn't all be bonded.", "host_band_edges_on_r²SCAN's_structure_with_the_mean_potentials_aligned": {"r²SCAN": {"valence_band_top_eV": 0.0, "conduction_band_bottom_eV": 1.87}, "HSE06": {"valence_band_top_eV": -0.34, "conduction_band_bottom_eV": 2.08}}, "host_static_permittivity_in_r²SCAN_principal_values": [9.5, 9.5, 9.5], "r²SCAN": {"moments_and_shares": "within VASP's atomic spheres", "nearest_atoms_of_the_replaced_atom_Å": {"Zn": [2.45, 2.45, 2.46, 2.46]}, "by_charge": {"+1": {"nearest_atoms_Å": {"Zn": [2.02, 2.02, 3.29, 3.45]}, "guest_off_its_site_Å": 0.64, "largest_move_of_a_host_atom_Å": 0.53, "the_cell's_moment_μB": 0, "highest_filled_orbital": {"eV": -0.16, "percent_on_the_guest": 0}, "lowest_empty_orbital": {"eV": 2.66, "percent_on_the_guest": 3}}, "-1": {"no_atom_moved_in_this_functional": true, "nearest_atoms_Å": {"Zn": [2.0, 2.0, 2.75, 2.91]}, "guest_off_its_site_Å": 1.06, "largest_move_of_a_host_atom_Å": 0.96, "the_cell's_moment_μB": 0, "highest_filled_orbital": {"eV": 0.68, "percent_on_the_guest": 6}, "lowest_empty_orbital": {"eV": 2.92, "percent_on_the_guest": 1}}}}, "HSE06": {"moments_and_shares": "Hirshfeld's and Voronoi's, in our DFT code", "nearest_atoms_of_the_replaced_atom_Å": {"Zn": [2.45, 2.45, 2.46, 2.46]}, "by_charge": {"+1": {"nearest_atoms_Å": {"Zn": [2.02, 2.02, 3.3, 3.41]}, "guest_off_its_site_Å": 0.63, "largest_move_of_a_host_atom_Å": 0.51, "the_cell's_moment_μB": 0, "highest_filled_orbital": {"eV": -0.2, "percent_on_the_guest": 0}, "lowest_empty_orbital": {"eV": 3.29, "percent_on_the_guest": 7}}, "-1": {"nearest_atoms_Å": {"Zn": [1.99, 2.0, 2.78, 2.92]}, "guest_off_its_site_Å": 1.09, "largest_move_of_a_host_atom_Å": 0.94, "the_cell's_moment_μB": 0, "highest_filled_orbital": {"eV": 0.79, "percent_on_the_guest": 6}, "lowest_empty_orbital": {"eV": 3.53, "percent_on_the_guest": 1}}}}, "DD-RSH-CAM": {"moments_and_shares": "Hirshfeld's and Voronoi's, in our DFT code", "nearest_atoms_of_the_replaced_atom_Å": {"Zn": [2.45, 2.45, 2.46, 2.46]}, "by_charge": {"+1": {"nearest_atoms_Å": {"Zn": [2.0, 2.0, 3.25, 3.36]}, "guest_off_its_site_Å": 0.61, "the_cell's_moment_μB": 0, "highest_filled_orbital": {"eV": -0.2, "percent_on_the_guest": 0}, "lowest_empty_orbital": {"eV": 3.8, "percent_on_the_guest": 10}}, "-1": {"nearest_atoms_Å": {"Zn": [1.94, 1.94, 2.77, 2.9]}, "guest_off_its_site_Å": 1.15, "largest_move_of_a_host_atom_Å": 0.85, "the_cell's_moment_μB": 0, "highest_filled_orbital": {"eV": 1.01, "percent_on_the_guest": 6}, "lowest_empty_orbital": {"eV": 4.15, "percent_on_the_guest": 2}}}}}, "structure": {"host": {"relaxed_in": "r²SCAN", "relaxed_by": "our DFT code", "cell": {"a": 5.667}, "sites": [["Zn", "4a", 0, 0, 0], ["Se", "4c", 0.25, 0.25, 0.25]], "starting_structure": "a measured one from the Crystallography Open Database"}, "defect_in_r²SCAN": {"supercell_vectors_Å": [[-8.5, 0.0, 8.5], [0.0, 8.5, 8.5], [-8.5, 8.5, 0.0]], "the_16_nearest_atoms_from_the_guest_by_charge_Å": {"+1": [["Zn", 1.27, -0.81, 1.35], ["Zn", -1.35, -0.81, -1.27], ["Zn", 1.63, 2.34, -1.64], ["Zn", -1.77, 2.37, 1.76], ["Se", -0.01, -2.19, -2.77], ["Se", 2.77, -2.2, 0.01], ["Se", -0.09, -2.18, 2.85], ["Se", -2.85, -2.18, 0.08], ["Se", -2.81, 0.59, -2.71], ["Se", 2.71, 0.59, 2.81], ["Se", 2.78, 0.61, -2.79], ["Se", -2.9, 0.62, 2.9], ["Zn", 1.39, -3.66, -1.39], ["Zn", -1.48, -3.65, 1.48], ["Se", 2.8, 3.49, 0.08], ["Se", -0.08, 3.5, -2.81]], "-1": [["Zn", 1.36, -0.5, 1.38], ["Zn", -1.38, -0.5, -1.37], ["Zn", 0.72, 2.55, -0.74], ["Zn", -1.01, 2.54, 1.01], ["Se", 2.85, -1.79, -0.03], ["Se", 0.03, -1.79, -2.86], ["Se", -2.88, -1.82, 0.03], ["Se", -0.04, -1.82, 2.88], ["Zn", 1.42, -3.21, -1.43], ["Zn", -1.45, -3.22, 1.45], ["Se", -2.71, 1.19, 2.69], ["Se", 2.7, 1.2, -2.72], ["Se", 2.75, 1.02, 2.78], ["Se", -2.79, 1.01, -2.76], ["Zn", 4.17, -0.27, -1.49], ["Zn", -1.47, -0.29, 4.18]]}}}, "notes": {"on all the methods": ["Charges from +1 to −1 were calculated, in a supercell of 54 atoms whose images lie 12.0 Å apart. There, at one mean-value k-point, away from Γ, VASP relaxed 35 defect structures with PBEsol, and then, with r²SCAN, the best at each charge that the defect held. A relaxation stops, often at its first step in the second functional, once it is predicted to gain under 4 meV more in the first or 8 meV in the second (16 after its first step), and that gain is counted. One that runs out of steps may have up to 50 meV left. The size correction (after Kumagai and Oba) uses a static permittivity of 9.5. Of the structures in PBEsol, 20 began from random distortions, at charges of +1, 0 and −1. Where PBEsol left other forms near the best there, the lowest few were relaxed in r²SCAN too. Last, four in PBEsol began from the best structure of a nearby charge. That stage found no clearly lower state that is counted.", "Only the nearest neighbours are listed, so longer bonds may be left out.", "Every value leaves out spin–orbit coupling, which in r²SCAN narrows the host's gap by 0.12 eV (7%).", "The host was relaxed with its symmetry kept. On a coarser k-mesh that both codes took, VASP's gap with the supercell's PAW files differs from our DFT code's in HSE06 by −0.020 eV (−0.8%), and in DD-RSH-CAM by −0.033 eV (−1.1%).", "DD-RSH-CAM's share of exact exchange comes from the electronic permittivity in r²SCAN, and wasn't made self-consistent. Fitted to the screening in the random-phase approximation on r²SCAN's bands, its inverse range is 1.23 Å⁻¹.", "The search can still miss a lower structure. In 91 settled defects of a random sample, twelve further random starting structures at each charge that they held lowered the least energy at some Fermi level by over 0.1 eV in 11, in r²SCAN's first supercell. The median of those falls was 0.4 eV (17% of the gap), and the largest 1.9 eV. Counting unstable charges too, 27 of 424 states fell by over 0.1 eV. This record's values include no such further random structures.", "To scale any error here, 0.1 eV is 4.1% of this crystal's gap in HSE06. The tests and other runs of ours that the methods' notes cite mostly used earlier builds of the programs."], "on r²SCAN": ["Aligned by the mean electrostatic potential, HSE06's valence-band top lies 0.34 eV below r²SCAN's, and its conduction-band bottom 0.21 eV above r²SCAN's, whose gap is 1.87 eV with the supercell's settings. Unless it is said below, a deep level stays put while those edges move, so its depth changes by that edge's shift.", "With r²SCAN, VASP also relaxed the states that are stable or nearly so in a larger supercell, of 128 atoms whose images lie 16.0 Å apart, and corrected them likewise. That changed their energies by +0.02 eV at +1, +0.02 eV at 0, +0.04 eV at 0 with the electron trapped and −0.02 eV at −1. The results include those changes, while the structures are the first cell's. Any other charge takes the change of the nearest one that was repeated without a trapped carrier. Counting from the valence-band top, the first cell alone gave (+1/−1) at 1.99 eV.", "The level (+1/−1) takes more than one electron at once (negative U), and there the charge 0 lies 0.33 eV higher with its electron self-trapped (and its self-interaction taken out).", "At a charge of +1, it has 2 Zn at 2.02 Å, where Se had 4 Zn at 2.45 Å (of which 2 Zn are now 3.29 to 3.45 Å away), and lies 0.6 Å off the site. At a charge of −1, it has 2 Zn at 2.00 Å, where Se had 4 Zn at 2.45 Å (of which 2 Zn are now 2.75 to 2.91 Å away), and lies 1.1 Å off the site, and one Zn atom has moved 1.0 Å towards the defect's site.", "These further numbers aren't settled. The distortion that traps the electron costs 0.92 eV, so that its light would peak at 1.39 eV.", "With the Fermi level at the valence-band top, the formation energy is 2.18 eV at a charge of 0. By these runs that charge is never stable.", "F₂ is taken as no richer than at 1000 K and 1 bar, and all else is at 0 K. With the Fermi level less than 0.12 eV above the valence-band top its energy is below zero, so it would form until it had pushed the Fermi level back.", "HSE06 often makes so wide a gap too narrow, by a few tenths of an eV or, in the widest, by over 2 eV, so levels may lie further from one edge or both than is given, and one just inside the true gap may be missed. The edges' error also passes into the formation energies of charged states, and of those with a shallow or localised carrier.", "The chemical potentials rest on energies at 0 K in r²SCAN, by our DFT code, of the elements, the host and any competing phases, each relaxed within its symmetry and searched for lower magnetic states in small cells. Those phases were picked from lists of known and predicted crystals by earlier calculations and learned potentials' estimates, so one may have been missed. Unmeasured cells that seem to be only the host with a little of the guest weren't counted."], "on HSE06": ["Our DFT code then relaxed the perfect cell and four of the defect's structures in HSE06, on the same lattice. The perfect cell's atoms hardly moved. The valence-band top is the perfect cell's highest level, moved by HSE06's step from its k-point to the true top, and the gap of 2.4 eV is HSE06's by our DFT code.", "At each structure's end our DFT code searched for a lower electronic state, with the net spin free. The atoms were held in that search, so it can miss a state that is lower only once they have moved. For the states that count it found none more than 0.03 eV lower.", "With r²SCAN, VASP also relaxed the states that are stable or nearly so in a larger supercell, of 128 atoms whose images lie 16.0 Å apart, and corrected them likewise. That changed their energies by +0.02 eV at +1, +0.04 eV at 0 and −0.02 eV at −1. HSE06 wasn't run in that cell, and its energies at those charges are given the same changes. Any other charge takes the change of the nearest one that was repeated without a trapped carrier. Where its own electron is spread and not trapped, that state takes the change of the one without it.", "As the Fermi level rises through the gap, the defect's charge goes from +1 to −1. (+1/−1) lies 2.09 eV above the valence-band top and 0.33 eV below the conduction-band bottom. It takes more than one electron at once (negative U), and there the charge 0 lies 0.31 eV higher by a hydrogen-like estimate.", "Counting from the valence-band top, the study from r²SCAN's energies, in the same gap, has (+1/−1) at 1.98 eV.", "At a charge of +1, it has 2 Zn at 2.02 Å, where Se had 4 Zn at 2.45 Å (of which 2 Zn are now 3.30 to 3.41 Å away), and lies 0.6 Å off the site. At a charge of −1, it has 2 Zn at 2.00 Å, where Se had 4 Zn at 2.45 Å (of which 2 Zn are now 2.78 to 2.92 Å away), and lies 1.1 Å off the site, and one Zn atom has moved 0.9 Å towards the defect's site.", "The defect's own relaxation in HSE06 gained 0.01 eV at +1, 0.01 eV at 0 and 0.01 eV at −1.", "HSE06 often makes so wide a gap too narrow, by a few tenths of an eV or, in the widest, by over 2 eV, so levels may lie further from one edge or both than is given, and one just inside the true gap may be missed."], "on DD-RSH-CAM": ["Our DFT code then relaxed the perfect cell and four of the defect's structures in DD-RSH-CAM, on the same lattice. The perfect cell's atoms hardly moved. The valence-band top is the perfect cell's highest level, moved by DD-RSH-CAM's step from its k-point to the true top, and the gap of 3.1 eV is DD-RSH-CAM's by our DFT code. DD-RSH-CAM's share of exact exchange falls from 100% at short range to 16% at long range, which is the inverse of the crystal's electronic permittivity, and is half way between at 0.4 Å.", "At each structure's end our DFT code searched for a lower electronic state, with the net spin free. The atoms were held in that search, so it can miss a state that is lower only once they have moved. For the states that count it found none more than 0.03 eV lower.", "With r²SCAN, VASP also relaxed the states that are stable or nearly so in a larger supercell, of 128 atoms whose images lie 16.0 Å apart, and corrected them likewise. That changed their energies by +0.02 eV at +1, +0.04 eV at 0 and −0.02 eV at −1. DD-RSH-CAM wasn't run in that cell, and its energies at those charges are given the same changes. Any other charge takes the change of the nearest one that was repeated without a trapped carrier. Where its own electron is spread and not trapped, that state takes the change of the one without it.", "As the Fermi level rises through the gap, the defect's charge goes from +1 to −1. (+1/−1) lies 2.39 eV above the valence-band top and 0.69 eV below the conduction-band bottom. It takes more than one electron at once (negative U), and there the charge 0 lies 0.37 eV higher.", "Counting from the valence-band top, the study from r²SCAN's energies, in HSE06's gap of 2.4 eV, has (+1/−1) at 1.98 eV. That puts (+1/−1) 0.45 eV below HSE06's conduction-band bottom.", "At a charge of +1, it has 2 Zn at 2.00 Å, where Se had 4 Zn at 2.45 Å (of which 2 Zn are now 3.25 to 3.36 Å away), and lies 0.6 Å off the site. At a charge of −1, it has 2 Zn at 1.94 Å, where Se had 4 Zn at 2.45 Å (of which 2 Zn are now 2.77 to 2.90 Å away), and lies 1.2 Å off the site, and one Zn atom has moved 0.9 Å towards the defect's site.", "The defect's own relaxation in DD-RSH-CAM gained 0.03 eV at +1, 0.04 eV at 0 and 0.07 eV at −1.", "The following capture's numbers are only for information, and aren't settled, since one of its two states isn't counted as stable. At a charge of −1 the defect can capture a hole from the valence-band top, which frees 2.03 eV. The atoms then move, by 6.5 amu^½ Å in mass-weighted distance, and give 0.80 eV to phonons, so the emission peaks at 1.23 eV. Of that relaxation, 0.09 eV is the correction for the cell's size, mostly for the ions' polarisation beyond it. The motion and its forces are only those within the cell. By the forces that set off that motion, the phonons' mean energy is 22 meV, and so the Huang–Rhys factor is 37. That makes the band 0.31 eV wide at half its height in the cold, and 0.49 eV at 300 K. The two states' parabolas cross 0.47 eV up, which is the classical barrier to capture without light. Any error in DD-RSH-CAM's gap passes into these energies. This capture is at the level (0/−1), 2.03 eV above the valence-band top and 1.05 eV below the conduction-band bottom. That isn't among the levels above, since the state at a charge of 0 misses being stable by 0.37 eV where it comes nearest. In that state, with one unpaired electron and 48% of the atoms' spin on two Zn, it has 2 Zn at 1.99 to 2.02 Å, where Se had 4 Zn at 2.45 Å (of which 2 Zn are now 2.74 Å away), and lies 0.7 Å off the site."]}, "run_times": ["HSE06 single point, with a search for lower states, in our DFT code (54 atoms): 13 s on one H200.", "HSE06 relaxation, with a search for lower states, in our DFT code (54 atoms): 12 s on one H200.", "HSE06 band edges of the host in our DFT code (2 atoms): 28 s on 16 vCPUs (Intel Xeon).", "HSE06 relaxation, with a search for lower states, in our DFT code, 4 runs (54 atoms): 1,567 to 2,536 s each on 8 vCPUs (Intel Xeon).", "DD-RSH-CAM single point, with a search for lower states, in our DFT code (54 atoms): 20 s on one H200.", "DD-RSH-CAM relaxation, with a search for lower states, in our DFT code (54 atoms): 12 s on one H200.", "DD-RSH-CAM band edges of the host in our DFT code (2 atoms): 38 s on 16 vCPUs (Intel Xeon).", "DD-RSH-CAM relaxation, with a search for lower states, in our DFT code, 4 runs (54 atoms): 2,068 to 4,110 s each on 8 vCPUs (Intel Xeon).", "DD-RSH-CAM single point, with a search for lower states, in our DFT code (54 atoms): 2,054 s on 8 vCPUs (Intel Xeon).", "HSE06 single point of a reference in our DFT code, 2 runs (2 to 3 atoms): 5 to 26 s each on 8 vCPUs (AMD EPYC).", "r²SCAN single point, with a search for lower states, in our DFT code, 3 runs (54 atoms): 65 to 74 s each on 8 vCPUs (AMD EPYC, Intel Xeon).", "r²SCAN single point of a reference in our DFT code, 2 runs (2 to 3 atoms): 5 to 14 s each on 8 vCPUs (AMD EPYC, Intel Xeon).", "G₀W₀ of the host in our DFT code (2 atoms): 23 s on 16 vCPUs (Intel Xeon).", "G₀W₀ of a doped supercell in our DFT code, 2 runs (54 atoms): 145 to 147 s each on 16 vCPUs (Intel Xeon)."]}